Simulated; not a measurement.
{"formula": "C16H12CuN8", "space_group": "C2/c", "property": "effective masses", "method": {"name": "r²SCAN+rVV10 without spin–orbit coupling or phonons, as the bare bands' conductivity masses, averaged over each edge's carriers at 300 K", "program": "The DFT code and BoltzTraP2 26.3.1"}, "notes": ["A carrier's mass is the harmonic mean over directions.", "The distance to the next band is the least at one k-point, among the states within 0.1 eV of the edge.", "A density-of-states mass is that of one band with both spins which would hold as many carriers.", "The moments are held in their order, which a real crystal may have lost at 300 K. Another order, even of nearly the same energy, can halve or double a heavy mass.", "Values are capped at 50 mₑ. A heavier mass is only rough, and the interpolation's noise can make it far too light.", "Coordinates of k are in the reciprocal axes of the conventional cell.", "The remaining notes are on the crystal's structure and ground state.", "Without a U, the gap in r²SCAN+rVV10 of a compound with moments on an open d shell can be several times too narrow.", "r²SCAN+rVV10 can choose the wrong magnetic order, or give one to a crystal that really has none."], "caution": "Some of these results are doubtful; see the notes after them.", "values": {"electron_mass_mₑ": "over 50", "electron_masses_by_direction_mₑ": {"at 4° from a": "over 50", "along b": "over 50", "at 4° from the normal to the ab plane": "over 50"}, "electron_density_of_states_mass_mₑ": 14, "effective_density_of_conduction_states_at_300_K_per_cm3": 1.3e+21, "conduction_bottom_at": "zone-boundary point k = (1, 0, 0)", "distance_to_the_next_conduction_band_of_its_spin_eV": 0.0, "distance_to_the_conduction_bottom_of_the_other_spin_eV": 1.69, "hole_mass_mₑ": 19, "hole_masses_by_direction_mₑ": {"at 8° from the normal to the bc plane": 7.8, "at 8° from c": "over 50", "along b": "over 50"}, "hole_density_of_states_mass_mₑ": 6.4, "effective_density_of_valence_states_at_300_K_per_cm3": 4.1e+20, "valence_top_at": "zone-boundary point k = (1, 0, 0)", "distance_to_the_next_valence_band_of_its_spin_eV": 0.0, "distance_to_the_valence_top_of_the_other_spin_eV": 0.13}, "structure": {"cell": {"a": 18.073, "b": 8.96, "c": 12.754, "beta": 129.33}, "sites": [["Cu", "4c", 0.25, 0.25, 0], ["C", "8f", 0.047, 0.1305, 0.261], ["C", "8f", 0.0549, 0.1935, 0.9355], ["C", "8f", 0.1054, 0.2694, 0.329], ["C", "8f", 0.1074, 0.1876, 0.6813], ["C", "8f", 0.107, 0.3428, 0.4269], ["C", "8f", 0.1583, 0.3329, 0.2953], ["C", "8f", 0.1553, 0.4761, 0.4805], ["C", "8f", 0.2047, 0.4676, 0.3527], ["N", "8f", 0.0191, 0.1963, 0.5716], ["N", "8f", 0.1283, 0.1902, 0.9575], ["N", "8f", 0.1894, 0.1814, 0.7726], ["N", "8f", 0.2013, 0.4599, 0.9415], ["H", "8f", 0.0331, 0.1163, 0.1647], ["H", "8f", 0.0684, 0.2992, 0.4592], ["H", "8f", 0.0896, 0.0338, 0.3232], ["H", "8f", 0.1631, 0.2799, 0.2234], ["H", "8f", 0.1573, 0.4637, 0.0559], ["H", "8f", 0.2445, 0.4788, 0.826]], "relaxed_in": "r²SCAN+rVV10", "starting_structure": "a measured one from the Crystallography Open Database"}, "ground_state": {"method": "r²SCAN+rVV10", "program": "dft", "energy_above_hull_meV_per_atom": 270, "magnetic_order": "ferromagnetic", "kind_of_order_is_decided_in_this_method": false}, "notes_on_the_results": {"notes": ["Electrons, whose edge lies at the zone-boundary point k = (1, 0, 0): 71 mₑ at 4° from a, 200 along b and 340 at 4° from the normal to the ab plane, with a harmonic mean of 140. Their density-of-states mass, that of one band with both spins which would hold as many carriers as all their valleys do, is 13.8 mₑ. At the edge's own wavevector, the next band of its spin lies 0.01 eV higher. Among the states within 0.1 eV of the edge, that vertical distance falls to zero. The other spin's edge lies about 1.69 eV higher.", "Holes, whose edge lies at the zone-boundary point k = (1, 0, 0): 7.80 mₑ at 8° from the normal to the bc plane, 52 at 8° from c and 100 along b, with a harmonic mean of 19.1. Their density-of-states mass, that of one band with both spins which would hold as many carriers as all their valleys do, is 6.45 mₑ. At the edge's own wavevector, the next band of its spin lies 0.08 eV lower. Among the states within 0.1 eV of the edge, that vertical distance falls to zero. The other spin's edge lies about 0.13 eV lower.", "The gap of these bands, 1.81 eV, is well under HSE06's, 3.94, but HSE06 can overstate the gaps of such compounds, so either may be the nearer.", "A check of the slopes at some points suggests that the interpolation makes the electrons about 11% too heavy.", "A check of the slopes at some points suggests that the interpolation makes the holes about 9% too heavy.", "The remaining notes are on the crystal's structure and ground state.", "The magnetic order is undecided, since the lowest states are too close to rank with confidence. The spins lie 7.0 Å or more apart and hardly couple, so they would be paramagnetic at all but the lowest temperatures."], "on_the_method": {"known_error": "We have no test on magnets or on bands as narrow as its electrons' and holes', whose masses depend strongly on the functional, and whose real carriers often hop as small polarons."}}, "run_times": {"this_property": ["r²SCAN+rVV10 single point with band energies, 5 runs (74 atoms, 48 k-points, spin-polarised): from 29 s (bands at 1 k-point) to 3.4 min (bands at 320 k-points) on 16 vCPUs (AMD EPYC), summing to 9.4 min.", "BoltzTraP2, band interpolation and Boltzmann transport (74 atoms, 10 bands, 117 irreducible k-points): 3 s on 4 vCPUs (AMD EPYC).", "Together these used 2.5 vCPU-hours."]}}